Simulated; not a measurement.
{"formula": "BaSiTeO6", "space_group": "P-31c", "property": "band gap under pressure", "method": {"name": "r²SCAN, from cells of slightly less and more volume with the shape and atoms relaxed, at 0 K", "program": "dft", "known_error": "In our tests of r²SCAN on nine mostly stiff crystals without moments, the gap's dE/d ln V was on average 1.0 eV from the measured one and its dE/dP 7 meV per GPa, though a soft crystal's error per GPa can be many times that."}, "notes": ["The slopes leave out spin–orbit coupling, which can change them.", "The remaining notes are on the crystal's structure and ground state.", "The gap in r²SCAN is typically 20 to 30% too narrow, by our tests."], "values": {"gap_slope_with_pressure_meV_per_GPa": 48.1, "gap_slope_with_log_volume_eV": -5.31, "least_direct_gap_slope_with_log_volume_eV": -6.14, "hydrostatic_bulk_modulus_GPa": 110}, "structure": {"cell": {"a": 4.981, "c": 11.694}, "sites": [["Ba", "2b", 0, 0, 0], ["Si", "2c", "1/3", "2/3", 0.25], ["Te", "2d", "2/3", "1/3", 0.25], ["O", "12i", 0.0186, 0.3964, 0.1603]], "relaxed_in": "r²SCAN", "starting_structure": "a calculated one from the Alexandria database"}, "ground_state": {"method": "r²SCAN", "program": "dft", "energy_above_hull_meV_per_atom": 18, "band_gap_eV": 4.21, "band_gap_with_spin_orbit_eV": 4.22, "magnetic_order": "none"}, "notes_on_the_results": {"notes": ["With 2% less and more volume (steps of 0.02 in ln V), and the shape and atoms relaxed, the pressure changes by +2.32 and −2.10 GPa, which is a bulk modulus of 110 GPa. Each 1% of volume changes a by 0.22% and c by 0.57%.", "The r²SCAN gap changes by +105 meV when squeezed and by −107 meV when stretched, so dE/d ln V is −5.31 eV and dE/dP is 48.1 meV per GPa.", "The least direct gap changes by +123 meV when squeezed and by −122 meV when stretched, so its dE/d ln V is −6.14 eV and its dE/dP is 55.6 meV per GPa."]}, "run_times": {"this_property": ["r²SCAN relaxation in a fixed cell, 5 runs (18 atoms, 256 k-points): from 10 s (1 step) to 15 s (4 steps) on 16 vCPUs (AMD EPYC), summing to 61 s.", "r²SCAN single point with band energies, 3 runs (18 atoms, 48 k-points, bands at 30 k-points): 14 s each on 4 vCPUs (AMD EPYC), summing to 42 s.", "Together these used 19 vCPU-minutes."]}}